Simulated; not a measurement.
{"fragment": "CH3Cl", "formula": "CH3Cl", "face": "θ-CuAl₂(101)", "about": "Part of a network of reactions for the thermal atomic layer deposition of CuAl2 on itself. The slab was cut from the crystal at rev-vdW-DF2's lattice (a = 6.044, c = 4.870 Å), and is 6.3 Å thick, with its lowest 42% of atoms held and Al and Cu outermost. In rev-vdW-DF2 its surface energy is 20% above that of the lowest face that was tried, (001), at chemical potentials midway between those of the film's equilibria with its two neighbouring solids. In rev-vdW-DF2's tests of this slab with Cl, CO and an adatom, a finer k-mesh than the energies' moved an energy of adsorption by up to 0.03 eV (2.5%), a wider cell (where the site was the same) by 0.01 eV (1.1%), and more held layers by 0.11 eV (10.4%), where the percentages are of those energies' mean size. By rev-vdW-DF2's static energies this ending would take up more Al even at the film's Al-poor limit, so a lone fragment here binds to a face that would probably be partly covered. The film is taken to be this form of the crystal, though it may grow in another, or be amorphous.", "method": "Plane-wave PAW DFT. rev-vdW-DF2 made the structures and vibrations, from starts that learned potentials proposed, and r²SCAN+rVV10, optB88-vdW and RPBE are single points on those structures. optB88-vdW is close kin to rev-vdW-DF2, so their agreement shows little, and RPBE has no dispersion, so it binds large fragments too weakly. A star marks what is adsorbed. Each fragment is alone in its cell on a clean face, where a film that grows is crowded and rough. Energies are electronic, with no zero-point energy unless they say so. The slab is Al48Cu24, with its lowest 30 atoms held, in a cell of 1.41 nm² by 25 Å, with a dipole correction. Its k-mesh is 2×2 shifted for structures and 3×3 shifted for energies, which are extrapolated from a Gaussian smearing of 0.2 eV. Each energy had a search for lower electronic states. rev-vdW-DF2's also tested for a magnet, and the other methods have spin only where it found one. Free molecules and solids were relaxed in rev-vdW-DF2 too, in cells and meshes of their own, and each method has one cutoff for them and the slab. Atoms count as bonded within 1.22 times the sum of their covalent radii plus 0.1 Å, and hollows of different stacking aren't told apart. Wavenumbers are with the slab held still, so by the reduced mass the stretch of a bond to one of its atoms is too low, by up to about half where that atom is much the lighter.", "search": "The learned potential PET-MAD relaxed 40 starts, which were made by docking it at random sites. It then tried 16 changes to the lowest. Another learned potential relaxed 96 more starts. DFT relaxed 5 of the proposed structures.", "known_errors": ["Against 9 binding energies of H, O and small molecules on Ru, Rh and Ir, derived from measurements, the mean absolute error was 0.33 eV (29% of the mean size) in rev-vdW-DF2, 0.49 (43%) in r²SCAN+rVV10, 0.33 (29%) in optB88-vdW and 0.29 (25%) in RPBE. In rev-vdW-DF2, all of them were too strong. RPBE's error is mostly that of NH₃ and two alkanes, which it binds too weakly or not at all. In rev-vdW-DF2, 7 differences between them of over 0.2 eV (0.61 on average) were 25% off, and 100% had the right sign. So rev-vdW-DF2 missed our pass mark (0.2 eV and 25%, with differences under 50% off and 85% right in sign). Trends between faces are barely tested. No measured case had a halogen, a precursor or a large ligand, or was on Mo or a compound.", "A random 75 early fragments were searched again, about three times as hard and from another seed. In rev-vdW-DF2 that found a state over 0.1 eV lower (3% of a mean formation energy) in 6 of them, by at most 0.8 eV. The larger ones among them had had about 50 to 65 starts on PET-MAD, where later ones have 112."], "adsorption_energy_eV": {"reaction": "CH3Cl(g) → CH3Cl*", "rev-vdW-DF2": -0.29, "r²SCAN+rVV10": -0.3, "optB88-vdW": -0.34, "RPBE": 0.09, "range": "0.43 eV, 169% of their mean size (0.05 eV without RPBE)", "signs": "differ, but only by RPBE's"}, "formation_energy_eV": {"reaction": "CH4(g) + HCl(g) → CH3Cl* + H2(g)", "rev-vdW-DF2": 0.55, "r²SCAN+rVV10": 0.64, "optB88-vdW": 0.49, "RPBE": 1.03, "range": "0.54 eV, 80% of their mean size (0.15 eV without RPBE)", "signs": "agree"}, "desorption": {"about": "Whole, by detailed balance with an ideal gas, assuming that every collision sticks with no barrier, on 15 sites a nm². It may react sooner. The adsorbate's atoms vibrate harmonically on a rigid slab, with imaginary modes and those under 50 cm⁻¹ raised to that, which understates the entropy of what is loosely bound.", "°C": [200, 300, 400], "rev-vdW-DF2_zero_point_change_on_adsorbing_eV": 0.02, "free_energy_of_adsorption_at_10_Pa_eV": {"rev-vdW-DF2": [0.73, 0.93, 1.12], "r²SCAN+rVV10": [0.72, 0.92, 1.11], "optB88-vdW": [0.68, 0.88, 1.08]}, "log10_rate_constant_per_s": {"rev-vdW-DF2": [11.8, 12.2, 12.4], "r²SCAN+rVV10": [11.7, 12.1, 12.3], "optB88-vdW": [11.3, 11.8, 12.0], "range": [0.5, 0.4, 0.4]}, "unbound_at_this_structure_or_too_weakly_bound_for_a_rate_in": ["RPBE"]}, "in_rev-vdW-DF2": {"bonded": "no bond to the slab", "bonds_to_the_slab_Å": "none, and the nearest contact is 3.09 Å", "own_bonds_Å": {"C1–H2": 1.09, "C1–H3": 1.1, "C1–H4": 1.09, "C1–Cl5": 1.8}, "bader_charge_e": -0.05, "bader_charges_e": {"C1": 0.11, "H2": 0.06, "H3": 0.05, "H4": 0.05, "Cl5": -0.32}, "work_function_eV": {"clean": 4.6, "with_it": 4.29}, "largest_move_of_a_slab_atom_Å": 0.04, "wavenumbers_cm-1": "28 36 45 58 89 112 676 991 998 1321 1418 1422 2960 3056 3081", "structure_Å": "C1 0.00 0.00 3.06; H2 -0.05 -0.10 4.15; H3 -0.20 -0.96 2.57; H4 0.96 0.41 2.74; Cl5 -1.29 1.15 2.56"}, "run_times": ["a search for a fragment's poses with the learned potential PET-MAD (77 atoms): 203 s on 16 vCPUs (Intel Xeon).", "relaxations with a learned potential, and not DFT (77 atoms): 5 s on one shared H100.", "rev-vdW-DF2 relaxation of a slab, 6 runs (72 to 77 atoms): 53 to 351 s each on 16 vCPUs (AMD EPYC, Intel Xeon).", "rev-vdW-DF2 single point on a slab, with a search for lower electronic states, 3 runs (72 to 77 atoms): 18 to 533 s each on 16 vCPUs (AMD EPYC, Intel Xeon).", "r²SCAN+rVV10 single point on a slab, with a search for lower electronic states, 2 runs (72 to 77 atoms): 227 to 322 s each on 16 vCPUs (AMD EPYC, Intel Xeon).", "optB88-vdW single point on a slab, with a search for lower electronic states, 2 runs (72 to 77 atoms): 32 to 131 s each on 16 vCPUs (Intel Xeon).", "RPBE single point on a slab, with a search for lower electronic states, 2 runs (72 to 77 atoms): 27 to 40 s each on 16 vCPUs (AMD EPYC).", "rev-vdW-DF2 force constants of an adsorbate by finite differences in the DFT code (77 atoms): 407 s on 16 vCPUs (AMD EPYC)."]}